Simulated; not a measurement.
{"title": "Ga(C₂H₅)₂* → GaH(C₂H₅)* + C₂H₄(g), at the two atoms of one dimer (Si–Ga(C₂H₅)₂ and Si–H) on otherwise H-covered Si(001)-2×1", "sort": "β-hydride elimination", "process": "epitaxy on Si from the vapour, or its doping, pretreatment or contamination", "equation": "Ga(C₂H₅)₂* → GaH(C₂H₅)* + C₂H₄(g)", "surface": "H-covered Si(001)-2×1: rows of dimers, eight to a cell. Each dangling bond bears H, except at the reacting site. The site is the two atoms of one dimer (Si and Si), of which the first bears Ga(C₂H₅)₂ and the second H. In the equation, * marks a group on the surface.", "series": [{"series": "β-hydride elimination, as the reaction changes (crystal: Si; face: (001)-2×1; cover of the other sites: H; site: the two atoms of one dimer; other atom's group: H)", "what_changes": "the reaction", "here": "Ga(C₂H₅)₂* → GaH(C₂H₅)* + C₂H₄(g), at the two atoms of one dimer (Si–Ga(C₂H₅)₂ and Si–H)"}, {"series": "β-hydride elimination, as the crystal changes (reaction: Ga(C₂H₅)₂* → GaH(C₂H₅)* + C₂H₄(g); face: (001)-2×1; cover of the other sites: H; site: the two atoms of one dimer; other atom's group: H)", "what_changes": "the crystal", "here": "Si, at the two atoms of one dimer (Si–Ga(C₂H₅)₂ and Si–H)"}, {"series": "β-hydride elimination, as the top layers change (reaction: Ga(C₂H₅)₂* → GaH(C₂H₅)* + C₂H₄(g); crystal: Si; face: (001)-2×1; cover of the other sites: H; site: the two atoms of one dimer; other atom's group: H)", "what_changes": "the top layers", "here": "the crystal's own, at the two atoms of one dimer (Si–Ga(C₂H₅)₂ and Si–H)"}], "method": {"slab": "The slab has 7 atomic layers, and was built at the bulk's r²SCAN+rVV10 lattice constants. Its lowest two layers are held, as is the underside's ending of H. The top's reconstruction and cover were chosen, and weren't tested against others. For this record DFT relaxed all but the 64 held atoms of the slab's 174 (GaSi₁₁₂C₄H₅₇), in a periodic cell of 15.37 by 15.37 Å at 90° (2.36 nm²) that is 27.5 Å high. Any DFT that went into making the slab beforehand, as for its lattice constants, was done in our DFT code, another plane-wave PAW code.", "dft": "Plane-wave PAW DFT in VASP 6.6.1, with a cutoff of 500 eV, the single k-point (0.25, 0.25), Gaussian smearing of 0.02 eV and a dipole correction. Each gas is one molecule in a box, at the same cutoff. The PAW datasets are VASP's C_GW_new, Ga_d, H_GW and Si, whose projectors are applied in real space on slabs. Structures were converged on r²SCAN+rVV10's own forces, to 0.03 eV/Å unless a doubt says otherwise, by our optimiser, in which a learned potential only chooses the next point. Each energy is then a single point from a fresh start, with its total moment held at a whole number. Where a closed shell on a slab had orbitals that polarise easily, or a narrow gap, a start with opposed moments was tried too, and a triplet if that won, if the gap was narrow or, in r²SCAN+rVV10, if one atom had filled and empty levels close together. A molecule with a small gap was tried at other total moments. Other methods began from r²SCAN+rVV10's moments, and on a slab kept an open shell's total. The lowest state is given, and that search can miss a lower one. The values in HSE06-D3(BJ), rev-vdW-DF2 and RPBE are such single points on r²SCAN+rVV10's structures, and not those methods' own minima or saddles. RPBE has no dispersion term, so can put a state that dispersion binds, as it does a large adsorbed molecule, far too high. Short launches in RPBE start each run, seed its spins, and print the charges of r²SCAN+rVV10's orbitals, which they then hold still. Their energies and forces, of which VASP can warn, aren't used.", "search": "Paths were searched with the potential PET-MAD (PET-MAD-S 1.6, learned from r²SCAN without spin), with D3(BJ) added. From 2 choices of reacting atoms it relaxed 112 poses with the bonds half made, tried to climb from 16 of them to saddles, and drove the bonds from 10 other starts, and found 24 paths, repeats included. 5 of the lowest paths were then tried in DFT. The record gives one that runs downhill from the gas if there is one, and otherwise the lowest, preferring those without side reactions. Each saddle has a negative curvature in DFT, and was followed down on both sides. A lower path, or another reaction altogether, may exist.", "clusters": "A value “on a cluster” is the slab's in HSE06-D3(BJ), plus the named method's less HSE06-D3(BJ)'s on C3H11GaSi, which is cut from each structure around the reacting atoms, with H on its 4 cut bonds. A gas is its own cluster. Those runs are PySCF's, all-electron and scalar-relativistic (X2C), with density fitting and no counterpoise correction. The functionals are in x2c-TZVPPall with added diffuse functions, and the VV10 and rVV10 terms are evaluated on densities that were converged without them. CCSD(T) is on restricted Hartree–Fock orbitals in x2c-TZVPPall, with a frozen core, and without the empty natural orbitals that MP2 and HSE06 hardly fill. MP2 adds those orbitals and the step to x2c-QZVPPall with diffuse functions, without extrapolating. Whatever the cluster leaves out, such as most of a molecule's binding by dispersion, stays the hybrid's. As a test of the cut, the change from r²SCAN+rVV10 to HSE06-D3(BJ) in the reaction energy differs by 0.02 eV between cluster and slab, or 1% of that value. In six other cases, ωB97M-V's values on a cluster lay a mean 0.07 eV (6%) from its values on the whole slab in our DFT code, mostly binding more, and 0.19 eV (25%) for one adsorption.", "zero_point_terms": "They are harmonic, from the vibrations of 12 atoms at and around the reacting bonds, with all the others held. Each is for r²SCAN+rVV10's own states, and needn't suit a method whose value is between others. DFT's are from central differences of 0.03 Å, which soften the turning of an X–H, so that a free H₂'s or HF's reads up to about 200i cm⁻¹. "}, "known_errors": ["Too few measurements were found to check this sort of step. Against 2 barriers to ethylene's leaving from ethyl groups on Si(001), with and without Ge, with zero-point terms added and the lowest of our mechanisms for each, r²SCAN+rVV10 was off by 0.06 eV on average (3% of their mean size), and too high in 1. On the same structures the error was 0.17 eV (9%) in HSE06-D3(BJ), 0.16 eV (8%) in rev-vdW-DF2, 0.59 eV (31%) in RPBE. Both references rest on desorption peaks with an assumed prefactor, and are uncertain by about 15%. These checks, and any counts of repeated searches, are from calculations in our DFT code, another code. On our DFT code's structures for 81 cases, VASP's barriers and energies differed from that code's by a mean 0.016 eV in r²SCAN+rVV10 (1.4% of their mean size), by 0.009 eV or less in HSE06-D3(BJ) and RPBE (under 1%), and by 0.031 eV in rev-vdW-DF2 (3%). In the 38 quickest of 64 cases that were repeated whole, r²SCAN+rVV10's values differed by a median 0.013 eV (1%). But three of those searches ended with another path or site, and had values up to fourfold, or 1.5 eV, apart.", "In 94 random steps of this kind, a second search with two to four times the tries found a path more than 0.1 eV lower, or one with no barrier, in 6, where barriers averaged 1.0 eV. Six slower ones hadn't ended, and neither search can find a mechanism that wasn't among its routes.", "In our DFT code, a finer k-mesh moved barriers and reaction energies by under 0.01 eV on average (under 1%), and by 0.17 eV at most.", "Energies are electronic ones, extrapolated to no smearing, with no zero-point, thermal or entropy terms and no spin–orbit coupling. They hold for this slab and coverage, and the slab's size wasn't varied for this case."], "reacting_bonds": {"site_and_mechanism": "the group's β H atom goes to the Ga atom that bore the alkyl", "bonds_to_form": ["H171–Ga160"], "bonds_to_break": ["C169–H171", "Ga160–C168"], "bonds_free_to_break_or_stay": ["Ga160–C169"]}, "outcome": "One saddle was found on the path. After that the atoms had to be dragged into the product's bonding, and fell out of it when they were let go, so the path's end is no minimum. The path's end lies 0.04 eV above the saddle, so the whole step needs more than its barrier. The path's largest rise is from the path's start to the products apart.", "values": [{"quantity": "barrier, for a part of the step", "definition": "The energy of the saddle less that of the path's start.", "eV": {"r²SCAN+rVV10": 1.33, "CCSD(T) on a cluster": 1.52, "HSE06-D3(BJ)": 1.49, "rev-vdW-DF2": 1.29, "RPBE": 1.39, "ωB97M-V on a cluster": 1.54}, "agreement": "The slab's 3 methods with dispersion span 0.20 eV, or 15% of r²SCAN+rVV10's value.", "zero_point_term_to_add_eV": {"r²SCAN+rVV10": -0.13}}, {"quantity": "largest rise", "definition": "Each method's own largest rise from one state to a later one, between the reactants and the products, among the states that it calculated. In r²SCAN+rVV10 it's from the path's start to the products apart.", "eV": {"r²SCAN+rVV10": 1.53, "CCSD(T) on a cluster": 1.52, "HSE06-D3(BJ)": 1.6, "rev-vdW-DF2": 1.4, "RPBE": 1.39, "ωB97M-V on a cluster": 1.54}, "agreement": "The slab's 3 methods with dispersion span 0.20 eV, or 13% of r²SCAN+rVV10's value.", "zero_point_term_to_add_eV": {"r²SCAN+rVV10": -0.2}}, {"quantity": "reaction energy", "definition": "The energy of the products apart less that of the surface before the step. It's negative where the step releases energy. The surface after was relaxed from this path's end, and may not be in its lowest form.", "eV": {"r²SCAN+rVV10": 1.48, "CCSD(T) on a cluster": 1.39, "HSE06-D3(BJ)": 1.56, "rev-vdW-DF2": 1.35, "RPBE": 0.84, "ωB97M-V on a cluster": 1.41}, "agreement": "The slab's 3 methods with dispersion agree on the sign, and span 0.21 eV, or 14% of r²SCAN+rVV10's value. RPBE, without dispersion, has the same sign as r²SCAN+rVV10.", "zero_point_term_to_add_eV": {"r²SCAN+rVV10": -0.19}}], "notes": ["Where two minima follow each other on the path, the saddle between them wasn't located. They can differ in conformation or in bonding.", "No rate is given, since the barrier or the vibrations that were calculated don't support one.", "HSE06-D3(BJ)'s exact exchange is on VASP's coarser grid (PRECFOCK = Fast). "], "states": {"about": "All of these are r²SCAN+rVV10's, unless a key names another method. An atom's number is its place in the cell, and a bonded neighbour is any atom within about 1.3 times the sum of the covalent radii, which at a saddle can be a mere contact. Energies count from the surface before the step, with any arriving gas far away. An imaginary wavenumber is from DFT's curvature along a direction that the optimiser's model gave, so its size is roughly a lower limit. Stiff vibrations are the harmonic ones above 1300 cm⁻¹, of the atoms around the reacting bonds alone. A slab's gap and edges are those of the whole thin slab at its k-points, surface states and underside included, so they aren't the material's own. Those points omit Γ, so they can overstate even the slab's gap, and serve only to compare states. Where a molecule has no bound empty level, its LUMO is a state of its box. The dipole is the whole cell's, and is positive where its positive end is on top. Bader's charges are left out where their basins were doubtful, and on a slab with covalent bonds between like atoms, where their signs can mislead. Hirshfeld's are on another scale, and are usually several times smaller. ", "in_order": [{"state": "the surface before the step", "is": "a minimum", "energy_eV": 0.0, "lengths_Å": {"H171–Ga160": 3.2, "C169–H171": 1.09, "Ga160–C168": 1.97, "Ga160–C169": 3.01}, "bonded_neighbours_Å": {"Ga160": "C161 1.97, C168 1.97, Si11 2.42", "C168": "H173 1.10, H174 1.10, C169 1.52, Ga160 1.97", "C169": "H172 1.09, H171 1.09, H170 1.10, C168 1.52", "H171": "C169 1.09"}, "hirshfeld_charges_e": {"Ga160": 0.37, "C168": -0.18, "C169": -0.12, "H171": 0.02}, "gap_eV": {"r²SCAN+rVV10": 1.97, "HSE06-D3(BJ)": 2.4}, "band_edges_from_the_vacuum_eV": {"r²SCAN+rVV10": {"highest_filled": -5.2, "lowest_empty": -3.23}, "HSE06-D3(BJ)": {"highest_filled": -5.46, "lowest_empty": -3.06}}, "dipole_e_Å": 0.44}, {"state": "the path's start", "is": "a minimum", "energy_eV": -0.05, "lengths_Å": {"H171–Ga160": 2.94, "C169–H171": 1.1, "Ga160–C168": 1.97, "Ga160–C169": 2.81}, "bonded_neighbours_Å": {"Ga160": "C168 1.97, C161 1.98, Si11 2.41", "C168": "H174 1.09, H173 1.09, C169 1.54, Ga160 1.97", "C169": "H172 1.09, H170 1.10, H171 1.10, C168 1.54", "H171": "C169 1.10"}, "hirshfeld_charges_e": {"Ga160": 0.36, "C168": -0.18, "C169": -0.12, "H171": 0.02}, "gap_eV": {"r²SCAN+rVV10": 1.97, "HSE06-D3(BJ)": 2.4}, "dipole_e_Å": 0.43}, {"state": "the saddle", "is": "a saddle", "energy_eV": 1.29, "lengths_Å": {"H171–Ga160": 1.66, "C169–H171": 1.75, "Ga160–C168": 2.16, "Ga160–C169": 2.29}, "angles_deg": {"C169–H171–Ga160": 84, "C168–Ga160–H171": 86, "C169–Ga160–H171": 50}, "imaginary_wavenumber_per_cm": 638, "bonded_neighbours_Å": {"Ga160": "H171 1.66, C161 1.98, C168 2.16, C169 2.29, Si11 2.38", "C168": "H174 1.08, H173 1.08, C169 1.40, Ga160 2.16", "C169": "H170 1.08, H172 1.08, C168 1.40, Ga160 2.29", "H171": "Ga160 1.66"}, "hirshfeld_charges_e": {"Ga160": 0.23, "C168": -0.14, "C169": -0.03, "H171": -0.07}, "gap_eV": {"r²SCAN+rVV10": 1.96, "HSE06-D3(BJ)": 2.4}, "dipole_e_Å": 0.5}, {"state": "intermediate 1", "is": "a minimum", "energy_eV": 0.9, "lengths_Å": {"H171–Ga160": 1.57, "C169–H171": 2.84, "Ga160–C168": 2.51, "Ga160–C169": 2.51}}, {"state": "the path's end", "is": "no minimum, but the point to which the atoms were dragged", "energy_eV": 1.32, "lengths_Å": {"H171–Ga160": 1.56, "C169–H171": 3.34, "Ga160–C168": 3.64, "Ga160–C169": 3.75}}, {"state": "the surface after the step", "is": "a minimum", "lengths_Å": {"H171–Ga160": 1.56}, "stiff_vibrations_per_cm": [1414, 1922, 2991, 3031], "bonded_neighbours_Å": {"Ga160": "H171 1.56, C161 1.97, Si11 2.40", "H171": "Ga160 1.56"}, "hirshfeld_charges_e": {"Ga160": 0.33, "H171": -0.12}, "gap_eV": {"r²SCAN+rVV10": 1.97, "HSE06-D3(BJ)": 2.4}, "band_edges_from_the_vacuum_eV": {"r²SCAN+rVV10": {"highest_filled": -5.3, "lowest_empty": -3.33}, "HSE06-D3(BJ)": {"highest_filled": -5.54, "lowest_empty": -3.14}}, "dipole_e_Å": 0.31}, {"state": "the leaving gas", "is": "a molecule of C₂H₄", "stiff_vibrations_per_cm": [1375, 1463, 1678, 3115, 3130, 3191, 3220], "bonded_neighbours_Å": {"C168": "H174 1.09, H173 1.09, C169 1.33", "C169": "H170 1.08, H172 1.08, C168 1.33"}, "hirshfeld_charges_e": {"C168": -0.09, "C169": -0.09}, "homo_lumo_gap_eV": {"r²SCAN+rVV10": 6.23, "HSE06-D3(BJ)": 7.09}}]}, "structures": {"about": "Positions in Å of the reacting groups and the atoms that hold them, with the vacuum along +z. The slab is periodic in its plane, so two bonded atoms may be printed a cell apart. The minima and saddles are r²SCAN+rVV10's.", "the path's start": "Si11 8.36 7.66 15.04; Ga160 7.22 7.60 17.16; C161 6.18 5.99 17.65; C168 7.06 9.24 18.23; C169 5.80 9.96 17.72; H170 5.67 10.94 18.20; H171 5.84 10.14 16.64; H172 4.90 9.39 17.92; H173 6.96 9.01 19.30; H174 7.94 9.88 18.11", "the saddle": "Si11 8.37 7.69 15.02; Ga160 7.11 7.54 17.03; C161 6.44 6.03 18.12; C168 7.64 9.15 18.36; C169 6.38 9.54 17.88; H170 6.29 10.33 17.15; H171 5.80 8.46 16.63; H172 5.49 9.34 18.47; H173 7.72 8.68 19.33; H174 8.53 9.65 17.98", "the surface after the step": "Si11 8.36 7.68 15.02; Ga160 7.23 7.73 17.13; C161 6.27 6.14 17.78; H171 7.22 9.06 17.97"}, "run_times": ["relaxations with the learned potential PET-MAD and D3(BJ) (174 atoms): 212 s on 8 vCPUs (AMD EPYC).", "search for the step's paths with the learned potential PET-MAD and D3(BJ) (174 atoms): 4,865 s on 16 vCPUs (AMD EPYC).", "single points of a molecule or a capped cluster in HSE06-D3(BJ), ωB97M-V, r²SCAN+rVV10, in a triple-zeta basis, in PySCF, 5 runs (6 to 16 atoms): 39 to 139 s each on 8 vCPUs (AMD EPYC).", "CCSD(T) of a molecule or a capped cluster in a triple-zeta basis, with MP2 in a quadruple-zeta one, in PySCF, 5 runs (6 to 16 atoms): 14 to 201 s each on 8 vCPUs (AMD EPYC)."]}